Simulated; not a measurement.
{"formula": "NiWO4", "space_group": "P2/c", "property": "relaxed structure and ground state", "method": {"name": "B3LYP", "program": "dft", "in_general": "The crystal is relaxed with density functional theory in a plane-wave PAW code, using B3LYP, a hybrid functional that was fitted to molecules, with a fifth of exact exchange, with spin. DFT starts from a learned potential's guess (PET-MAD or PET-OMat) where that lies near the starting structure, and from the starting structure too where the guess goes far. A few collinear magnetic orders are tried wherever a moment survives, and the relaxation keeps the starting symmetry unless such an order lowers it. All this is at 0 K, for perfectly ordered crystals, without zero-point energy, spin–orbit coupling, a Hubbard U or long-range dispersion forces. Here r²SCAN relaxes each crystal first and searches its magnetic orders. B3LYP then relaxes it again on a coarser k-mesh, and its energy is corrected to the usual mesh by the change that r²SCAN shows between the two. In HSE06, where we tested it, that leaves an error of about 2 meV per atom in an insulator, and up to 20 in a metal. Where both functionals give a crystal no moments and a gap of over 0.15 eV, and r²SCAN shows that the coarser mesh displaces its structure, that is corrected in the same way.", "caveats": ["Elemental Ni's magnetic order and energy are in doubt, since its d orbitals have several states. In our tests in HSE06, a ferromagnet of lower symmetry lay 0.05 eV per atom below the cubic one that was compared."]}, "notes": ["Elemental Ni's magnetic order and energy are in doubt, since its d orbitals have several states. In our tests in HSE06, a ferromagnet of lower symmetry lay 0.05 eV per atom below the cubic one that was compared."], "values": {"volume_Å3_per_atom": 10.99, "density_g_per_cm3": 7.72, "formation_energy_eV_per_atom": -2.077, "band_gap_eV": 4.15, "least_direct_gap_eV": 4.25, "magnetic_order": "antiferromagnetic", "net_spin_moment_μB_per_formula_unit": 0.0, "largest_atomic_spin_moment_μB": 1.7}, "structure": {"cell": {"a": 4.646, "b": 5.733, "c": 4.952, "beta": 90.07}, "sites": [["Ni", "2e", 0, 0.1592, 0.25], ["W", "2f", 0.5, 0.6797, 0.25], ["O", "4g", 0.2429, 0.1251, 0.5983], ["O", "4g", 0.2832, 0.3911, 0.0665]], "relaxed_in": "B3LYP", "starting_structure": "a measured one from the Crystallography Open Database", "before_relaxation": {"space_group": "P2/c", "cell": {"a": 4.599, "b": 5.661, "c": 4.907, "beta": 90.03}, "sites": [["Ni", "2e", 0, 0.1616, 0.25], ["W", "2f", 0.5, 0.6786, 0.25], ["O", "4g", 0.2356, 0.1228, 0.6047], ["O", "4g", 0.2759, 0.3895, 0.0796]]}}, "measured": ["Measured at an unlisted temperature: a = 4.599 Å, b = 5.661 Å, c = 4.907 Å and β = 90.03° (Weitzel, Zeitschrift für Kristallographie 144, 238, 1976; COD 8103678). The relaxed volume is 3.2% larger. In the measured cell, the relaxed fractional coordinates put every atom within 0.08 Å of its measured place."], "notes_on_the_results": {"notes": ["Relaxed NiWO₄: space group P2/c, 12 atoms in the primitive cell, 10.99 Å³ per atom, 7.72 g/cm³", "Neighbours: Ni has 6 O (2 at 2.07, 2 at 2.08 and 2 at 2.12 Å) [NiO₆ octahedron, angles 80 to 101°]. W has 6 O (2 at 1.80, 2 at 1.91 and 2 at 2.14 Å) [WO₆ octahedron, uneven bonds, angles 75 to 103°]. O1 has 1 W at 1.80 Å and 2 Ni at 2.07 and 2.12 Å. O2 has 2 W at 1.91 and 2.14 Å and 1 Ni at 2.08 Å. The shortest Ni–Ni distance is 3.08 Å, W–W 3.22 Å and Ni–W 3.52 Å.", "Formation energy: −2.077 eV per atom, from ferromagnetic fcc Ni (space group Fm-3m), bcc W (space group Im-3m) and O₂ molecules.", "Magnetism: antiferromagnetic, with no net moment. Spins are parallel out to 4.63 Å, and opposed in all of the Ni–Ni pairs at 4.65 Å and in none at 4.95 Å. The spins form alternating (100) layers, 4.6 Å apart. The moments within atomic spheres, whose radii are about 0.4 of each atom's shortest bond and so grow with it, are Ni ±1.70, O1 ±0.05 μB. r²SCAN searched the magnetic orders from 13 collinear starts, and its best with opposed spins was then relaxed in B3LYP, as were parallel spins. In B3LYP it lies 8.3 meV per Ni below them. In r²SCAN itself, the best order with opposed spins lies 16.1 meV per Ni below parallel spins.", "r²SCAN had relaxed the crystal to 10.60 Å³ per atom.", "Band gap (B3LYP): 4.15 eV, indirect. The least direct gap is 4.25 eV. That is in the zone of the magnetic cell, which is twice as large as the crystal's primitive cell and folds its bands. On this structure r²SCAN's gap is 2.27 eV, and its least direct gap is 2.38 eV."]}, "run_times": {"this_calculation": ["r²SCAN single point, 16 runs: from 4 s (12 atoms, 48 k-points, light settings) to 63 s (24 atoms, 24 k-points, spin-polarised) on 4 vCPUs (Intel Xeon), summing to 4.6 min.", "r²SCAN single point, 9 runs (spin-polarised): from 7 s (24 atoms, 24 k-points, light settings) to 57 s (12 atoms, 300 k-points) on 16 vCPUs, summing to 3.6 min.", "r²SCAN relaxation (12 atoms, 72 k-points, spin-polarised, 8 steps): 46 s on 16 vCPUs (Intel Xeon).", "B3LYP single point, 4 runs (spin-polarised): from 2.3 min to 8.2 min (both of those: 24 atoms, 24 k-points) on 16 vCPUs (Intel Xeon), summing to 17 min.", "PBEsol+U single point, 2 runs (spin-polarised): 5 s (12 atoms, 24 k-points) and 8 s (24 atoms, 12 k-points) on 4 vCPUs (Intel Xeon).", "B3LYP relaxation, 2 runs (spin-polarised, 7 steps): 12 min (12 atoms, 48 k-points) and 27 min (24 atoms, 24 k-points) on 16 vCPUs.", "r²SCAN single point with band energies, 2 runs (24 atoms, 144 k-points, spin-polarised): 37 s (bands at 22 k-points) and 47 s (bands at 92 k-points) on 16 vCPUs.", "B3LYP single point with band energies (24 atoms, 30 k-points, bands at 6 k-points, spin-polarised): 3.5 min on 16 vCPUs (AMD EPYC).", "Together these used 17 vCPU-hours."]}}